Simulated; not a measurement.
{"step": "CH3* → CH2* + H*", "covered_by": "CH3*, 14 in the cell, or 10.2 a nm²", "face": "γ-TiAl(110)", "about": "Part of a network of reactions for the thermal atomic layer deposition of TiAl on itself. The slab was cut from the crystal at rev-vdW-DF2's lattice (a = 2.808, c = 4.064 Å), and is 8.4 Å thick, with its lowest 57% of atoms held and Al outermost. Its indices are those of the usual four-atom cell, whose a is √2 times that one. In rev-vdW-DF2 it had the lowest surface energy, by only 1 to 3%, of 8 endings of 5 low-index faces that aren't polar, each in its smallest cell, at chemical potentials midway between those of the film's equilibria with its two neighbouring solids. In rev-vdW-DF2's tests of this slab with Cl, CO and an adatom, a finer k-mesh than the energies' moved an energy of adsorption by up to 0.02 eV (1.3%), a wider cell (where the site was the same) by 0.02 eV (1.4%), and more held layers by 0.09 eV (6.0%), where the percentages are of those energies' mean size. The film is taken to be this form of the crystal, though it may grow in another, or be amorphous. The clean slab has no moment in rev-vdW-DF2, but r²SCAN+rVV10 has a magnetic state that is 5 meV an atom lower, which isn't used.", "method": "Plane-wave PAW DFT in our DFT code. rev-vdW-DF2 made the structures and vibrations, from starts that learned potentials proposed, and r²SCAN+rVV10, optB88-vdW and RPBE are single points on those structures. optB88-vdW is close kin to rev-vdW-DF2, so their agreement shows little. RPBE has no dispersion, so it binds large fragments too weakly, to the slab and to each other. A star marks what is adsorbed. Energies are electronic, with no zero-point energy unless they say so. PET-MAD ran with D3 dispersion. The slab is Al48Ti36, with its lowest 48 atoms held, in a cell of 1.37 nm² by 25 Å, with a dipole correction. Its k-mesh is 2×2 shifted for structures and 3×3 for energies, which are extrapolated from a Gaussian smearing of 0.2 eV. Each energy had a search for lower electronic states. rev-vdW-DF2's also tested for a magnet, and the other methods have spin only where it found one. In a bond or a structure the slab's atoms are marked (s) and the layer's (l), and z is from the slab's highest atom under the layer alone. Atoms count as bonded within 1.22 times the sum of their covalent radii plus 0.1 Å, and hollows of different stacking aren't told apart. Wavenumbers are with the slab held still, so by the reduced mass the stretch of a bond to one of its atoms is too low, by up to about half where that atom is much the lighter. The layer is held still too, so the stretch of a heavy atom's bond to one of its light atoms can be several times too low. The layer's copies are spectators, and whatever the equation names is added to them. Every structure has that same count, which stay whole on the slab but are arranged anew, and its energy is taken against the layer alone, as its own search arranged it, which needn't be the lowest way. What is added can squeeze the spectators into the rest of a small cell, which can cost more than on a wide face at this coverage. Only a metal atom that is added, bare or in a complex, may bond to spectators, and not if one of its ligands is their like. Any other bond to one counts as another species, and so as another step. Whether such a layer would form, or last at a process's temperature, isn't tested here. Each reactant and product is at its lowest found, in a cell of its own with the whole layer.", "the_layer_alone_in_rev-vdW-DF2": {"copies_by_their_bonds": {"C to 1 Al": 10, "C to 1 Al and 2 Ti; H to 1 Ti (×2)": 4}, "it_rebuilds_the_face": "It moves atoms of the slab by up to about 1.7 Å."}, "search": "The learned potential PET-MAD began 18 scans and 40 guesses with the bonds half made, tried tops in 64 further arrangements of the spectators, and refined the lowest. DFT tried 2 of its lowest paths, and a lower one may exist. Moves between sites, of the spectators too, are taken to be faster than the step.", "known_errors": ["Against 15 barriers of small molecules on Ru, Rh, Ir and NiAl, derived from measurements (three are those of functionals that match molecular beams, one of them RPBE), the mean absolute error was 0.41 eV (46% of the mean size) in rev-vdW-DF2, 0.50 (55%) in r²SCAN+rVV10, 0.35 (39%) in optB88-vdW and 0.16 (18%) in RPBE. On average rev-vdW-DF2 put the 7 from the gas 0.56 eV (77%) too low, the 5 splittings on the surface 0.29 eV (31%) too low and the 3 recombinations 0.28 eV (22%) too high. In rev-vdW-DF2, 29 differences between them of over 0.2 eV (0.87 on average) were 58% off, and 86% had the right sign. So rev-vdW-DF2 missed our pass mark (0.2 eV and 25%, with differences under 50% off and 85% right in sign). RPBE met it. Trends between faces are barely tested. No measured case had a halogen, a precursor or a large ligand, or was on Mo or a silicide.", "That check is of clean faces. Among spectators only two values were checked, water's binding among O on Ru and CO's barrier to burning among O on Rh (with 0.44 of a layer, against the measured 0.5), and the mean absolute error was 0.18 eV (20% of the mean size) in rev-vdW-DF2, 0.33 (37%) in r²SCAN+rVV10, 0.18 (21%) in optB88-vdW and 0.27 (30%) in RPBE. These are too few for a pass.", "A lower arrangement may exist. A fragment that is no step's reactant has seldom had such a start.", "Of 161 random states and tops on covered faces, a search twice as long from another seed found one lower by over 0.1 eV for 29 (18%), by 1.12 eV at most, and only a higher one for 25. It found one for 1 of the 2 that had none.", "In 14 random cases with no spin in the narrower cells, VASP's r²SCAN+rVV10 gave the saddles' heights over their two ends within 0.008 eV of this program's on average (1.0% of their mean size), and 0.04 eV at worst."], "outcome": "The top is a saddle that was converged on DFT's forces, with a negative curvature along its mode. DFT relaxations from its two sides gave the structures before and after it. Those could stop at 0.05 eV/Å, so either may be a shelf and no true minimum.", "top_above_the_reactants_eV": {"covered": {"r²SCAN+rVV10": 0.37, "optB88-vdW": 0.62, "RPBE": 0.68}}, "top_above_the_products_eV": {"covered": {"r²SCAN+rVV10": 1.63, "RPBE": 1.43}}, "reaction_energy_eV": {"covered": {"r²SCAN+rVV10": -1.26, "optB88-vdW": -0.92, "RPBE": -0.74, "signs": "agree"}, "clean": {"rev-vdW-DF2": -0.66, "r²SCAN+rVV10": -0.76, "optB88-vdW": -0.56, "RPBE": -0.19}}, "rates": {"about": "By transition-state theory, at kT/h over the highest in free energy of the top and the two sides, with no tunnelling, diffusion or count of equivalent paths. Where two fragments meet, a constant is per site, and is to be multiplied by both coverages. The adsorbate's atoms vibrate harmonically on a rigid slab, with imaginary modes and those under 50 cm⁻¹ raised to that, which understates the entropy of what is loosely bound. They leave out the layer's own vibrations and the entropy of its arrangements.", "°C": [200, 300, 400], "forward": {"rev-vdW-DF2_zero_point_change_to_the_top_eV": -0.18, "rev-vdW-DF2_prefactor_over_the_top_at_300_°C_per_s": "5.1e+12", "log10_rate_constant_per_s": {"rev-vdW-DF2": [9.5, 10.1, 10.5], "r²SCAN+rVV10": [10.7, 11.1, 11.4], "optB88-vdW": [8.0, 8.9, 9.5], "RPBE": [7.3, 8.3, 9.0], "range": [3.4, 2.8, 2.4], "range_without_RPBE": [2.7, 2.2, 1.9]}}, "backward": {"rev-vdW-DF2_zero_point_change_to_the_top_eV": -0.05, "rev-vdW-DF2_prefactor_over_the_top_at_300_°C_per_s": "1.3e+13", "log10_rate_constant_per_s": {"rev-vdW-DF2": [-2.9, 0.0, 2.0], "r²SCAN+rVV10": [-3.8, -0.8, 1.4], "optB88-vdW": [-2.8, 0.0, 2.0], "RPBE": [-1.6, 1.0, 2.9], "range": [2.2, 1.8, 1.5], "range_without_RPBE": [1.0, 0.8, 0.6]}}}, "in_rev-vdW-DF2": {"apart": {"CH3*": "C to 1 Al", "CH2*": "C to 2 Al and 2 Ti; H to 1 Ti", "H*": "H to 1 Al and 2 Ti"}, "along_the_path": {"before": {"eV_against_the_top_on_the_structures_mesh": -0.49, "parting_C1–H3_Å": 1.12, "bonded": "C to 1 Al and 2 Ti"}, "top": {"eV_against_the_top_on_the_structures_mesh": 0.0, "parting_C1–H3_Å": 1.6, "bonded": "C to 1 Al and 2 Ti; H to 1 Al and 1 Ti; H to 1 Ti"}, "after": {"eV_against_the_top_on_the_structures_mesh": -1.35, "parting_C1–H3_Å": 2.88, "bonded": "C to 2 Al and 2 Ti; H to 1 Ti; H to 1 Al and 2 Ti"}}, "at_the_top": {"bonds_to_the_slab_Å": {"C1–Al(s)": [1.99], "C1–Ti(s)": [2.24, 2.32], "H3–Ti(s)": [1.82], "H3–Al(s)": [1.94], "H4–Ti(s)": [2.03]}, "own_bonds_Å": {"C1–H2": 1.1, "C1–H4": 1.12}, "bader_charge_e": -1.6, "bader_charges_e": {"C1": -1.14, "H2": 0.08, "H4": -0.06}, "work_function_eV": {"the_layer_alone": 4.51, "with_it": 4.44}, "wavenumbers_cm-1": "898i 364 378 504 552 594 687 918 1379 1510 2747 2991", "to_the_nearest_spectators_Å": ["H4–H(l) 1.73", "H2–H(l) 2.47", "H2–C(l) 2.48"]}}, "notes_on_the_results": {"doubts": ["CH3*, with the layer, moves an atom of the slab by about 1.75 Å, so it doesn't simply lie on the face as that was cut.", "CH2*, with the layer, moves an atom of the slab by about 1.61 Å, so it doesn't simply lie on the face as that was cut.", "H*, with the layer, moves an atom of the slab by about 1.85 Å, so it doesn't simply lie on the face as that was cut.", "The top, with the layer, moves an atom of the slab by about 1.65 Å, so it doesn't simply lie on the face as that was cut."]}, "run_times": ["a search for a fragment's layers with the learned potential PET-MAD (172 atoms): 9,040 s on 16 vCPUs (AMD EPYC).", "anneals by molecular dynamics, and relaxations with a learned potential, and not DFT (140 atoms): 114 s on one shared H100.", "relaxations with a learned potential, and not DFT (140 atoms): 2 s on one shared H100.", "rev-vdW-DF2 relaxation of a slab in our DFT code, 5 runs (140 atoms): 107 to 182 s each on 16 vCPUs (AMD EPYC).", "rev-vdW-DF2 single point on a slab in our DFT code, with a search for lower electronic states, 5 runs (140 to 144 atoms): 27 to 941 s each on 16 vCPUs (AMD EPYC, Intel Xeon).", "a search for a fragment's poses with the learned potential PET-MAD (88 atoms): 101 s on 16 vCPUs (AMD EPYC).", "a search for a step's saddles with the learned potential PET-MAD, 2 runs (88 to 144 atoms): 1,605 to 2,317 s each on 16 vCPUs (AMD EPYC, Intel Xeon).", "a search for a fragment's poses among spectators with the learned potential PET-MAD (144 atoms): 1,629 s on 16 vCPUs (AMD EPYC).", "rev-vdW-DF2 search for a saddle and its ends in our DFT code, with the learned potential PET-MAD choosing the steps (144 atoms): 1,400 s on 16 vCPUs (AMD EPYC).", "r²SCAN+rVV10 single point on a slab in our DFT code, with a search for lower electronic states, 3 runs (140 to 144 atoms): 148 to 259 s each on 16 vCPUs (AMD EPYC).", "optB88-vdW single point on a slab in our DFT code, with a search for lower electronic states, 3 runs (140 to 144 atoms): 49 to 92 s each on 16 vCPUs (AMD EPYC).", "RPBE single point on a slab in our DFT code, with a search for lower electronic states, 3 runs (140 to 144 atoms): 44 to 59 s each on 16 vCPUs (AMD EPYC, Intel Xeon).", "rev-vdW-DF2 force constants of an adsorbate by finite differences in our DFT code (144 atoms): 512 s on 16 vCPUs (Intel Xeon)."]}